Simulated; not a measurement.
{"material": "amorphous Si₆₂Al₃₈ oxide", "nominal_atomic_percent": {"Al": 13.52, "O": 64.41, "Si": 22.06}, "how_its_cells_were_made": "The learned potential PET-MAD-S 1.6 cooled 6 melts of about 103 atoms (starting temperature 3800 to 4400 K) at 83 to 96 K/ps, with its pressure corrected to DFT's, to 45% of their starting temperature, and then to 300 K in a few ps. VASP, in r²SCAN+rVV10 without spin, then relaxed each glass's atoms and volume at 0 K. Springs kept the hot anions from pairing. So fast a quench leaves more disorder than a real glass has, and the composition may really crystallise or unmix.", "cells": 6, "density": {"method": "The volume that VASP's r²SCAN+rVV10 gave after the learned potential's quench.", "known_error": "It was 4% from the measured density (root mean square) in 45 oxide glasses and dense films.", "g_per_cm3": 2.33}, "thermal_conductivity": {"method": "Calculated by the harmonic theory of Allen and Feldman, in r²SCAN+rVV10 without spin, by our plane-wave PAW DFT code. That relaxed each cell's atoms again at its volume, to 0.003 eV/Å, and found its force constants by perturbation theory, at 500 eV and Γ. They were interpolated to 4×4×4 wavevectors, with the long-ranged forces of the Born charges. A mode's diffusivity sums its couplings to the others by the heat flux, and we gave that sum's delta function a Gaussian's standard deviation of 1.4 to 1.5 meV, which is four spacings of the lower half of the modes. The modes have Bose–Einstein statistics, and the structure is frozen at every temperature. Anharmonicity, the long free paths of sound waves, any electrons' heat and a film's interfaces are left out.", "known_error": "It usually reads low, and it failed its check on films. For about 55 bulk oxide glasses at room temperature, it gave a median 0.8 of the measured value, and 0.65 to 1.1 for eight in ten. About a quarter of those were measured as diffusivities, which we multiplied by our own heat capacities. For 19 oxide and nitride films the median was 0.8 too, but that range was 0.5 to 1.6, and it predicted the changes between one laboratory's films no better than assuming none. In–Zn and In–Ga–Zn oxides read 0.45 to 0.75, and no oxide of Hf or Zr could be checked. Other temperatures are nearly unchecked, and the cold values can be much lower still, as Si₃N₄'s was at 100 K.", "numerical_tests": "In tests on three to fourteen oxide cells each, other k-points, a higher cutoff or HSE06 moved the value at 300 K by under 2%. Twice the atoms moved Al₂O₃'s by 2%, and SiO₂'s by −1 ± 8%. VASP's force constants, with our own sum, agreed within 3% in two cells.", "at_300_k_w_per_m_k": 0.911, "its_standard_error_over_the_cells": 0.01, "by_cell_at_300_k_w_per_m_k": {"1": 0.954, "2": 0.867, "3": 0.913, "4": 0.924, "5": 0.895, "6": 0.912}, "thermal_diffusivity_at_300_k_mm2_per_s": 0.517, "by_temperature_w_per_m_k": {"100 K": 0.436, "150 K": 0.618, "200 K": 0.747, "250 K": 0.841, "300 K": 0.911, "400 K": 1.01, "500 K": 1.07, "600 K": 1.1}}, "minimum_thermal_conductivity": {"method": "Cahill and Pohl's formula, for comparison, with the speeds of sound from Voigt's averages of VASP's r²SCAN+rVV10 elastic constants. For those a learned potential proposed how the ions follow a strain.", "known_error": "For about 75 oxides and nitrides, the value at 300 K was a median 1.0 times the measured one, and 0.7 to 1.6 for eight in ten. Such cells' Young's moduli average about a fifth under the measured ones, so the speeds are probably a tenth low.", "longitudinal_and_transverse_speeds_km_per_s": [6.18, 3.57], "at_300_k_w_per_m_k": 1.1, "at_high_temperature_w_per_m_k": 1.3}, "thermodynamics": {"method": "Our harmonic sums over the same r²SCAN+rVV10 modes of our DFT code, at constant volume.", "known_error": "They weren't checked against measurements. They leave out anharmonicity, expansion, the glass transition and the configurational entropy.", "heat_capacity_j_per_g_k": {"100 K": 0.264, "150 K": 0.421, "200 K": 0.554, "250 K": 0.664, "300 K": 0.756, "400 K": 0.894, "500 K": 0.985, "600 K": 1.05}, "vibrational_entropy_at_300_k_j_per_k_and_mole_of_atoms": 14.3, "zero_point_energy_mev_per_atom": 99.7}, "vibrations": {"method": "Our sums over the same harmonic r²SCAN+rVV10 modes and Allen–Feldman diffusivities of our DFT code, with the cells pooled. A participation ratio is 1 where all atoms share a mode's energy equally.", "known_error": "They weren't checked against measurements. In four cells of various glasses, VASP's wavenumbers agreed within about 5 cm⁻¹ (root mean square). So small a cell describes the lowest band poorly, and overstates a localised mode's participation ratio.", "columns": ["per cent of the modes", "their mean diffusivity in mm²/s", "per cent of the conductivity at 300 K", "their mean participation ratio at Γ", "per cent of the infrared intensity at Γ, by the Born charges of every cell"], "by_wavenumber_per_cm": {"0 to 100": [5.3, 0.954, 15.8, 0.47, 0.2], "100 to 200": [12.0, 0.738, 26.9, 0.5, 0.8], "200 to 300": [12.9, 0.591, 21.4, 0.47, 2.4], "300 to 400": [13.6, 0.454, 15.6, 0.48, 5.8], "400 to 500": [11.0, 0.343, 8.3, 0.45, 8.6], "500 to 600": [6.9, 0.304, 3.9, 0.36, 5.5], "600 to 700": [6.8, 0.325, 3.3, 0.32, 8.2], "700 to 800": [8.0, 0.27, 2.6, 0.3, 8.7], "800 to 900": [5.4, 0.159, 0.8, 0.19, 8.6], "900 to 1000": [2.4, 0.051, 0.1, 0.07, 5.6], "1000 to 1100": [7.5, 0.149, 0.6, 0.15, 27.6], "1100 to 1200": [6.6, 0.271, 0.7, 0.18, 14.7], "1200 to 1300": [1.7, 0.247, 0.1, 0.08, 3.3], "1300 to 1400": [0.1, 0.04, 0.0, 0.02, 0.1]}}, "dielectric_response": {"method": "Perturbation theory in r²SCAN+rVV10 by our DFT code, on a shifted 2×2×2 mesh, with the ions' part from the harmonic modes at Γ. One soft mode can dominate that part in a cell, so these are medians over every cell.", "known_error": "These weren't themselves checked against measurements. In 356 oxide cells both constants were a median 2% above those of a method in VASP, whose static constant erred by about 25% against measured oxides. That one was 1.6 to 1.8 times too high for five of nine films with much La or Zr, and only 0.4 to 0.6 of the four highest measured constants, those of Nb₂O₅, SrTa₂O₆, LaLuO₃ and a bismuth borate.", "electronic_dielectric_constant": 2.23, "static_dielectric_constant": 4.76, "mean_born_charges_e": {"Al": 2.62, "O": -1.63, "Si": 3.16}}, "run_times": ["r²SCAN+rVV10 relaxation, perturbation theory with a field and Allen–Feldman sums in our DFT code, 6 runs (101 to 104 atoms): 396 to 474 s each on 16 vCPUs (AMD EPYC)."]}